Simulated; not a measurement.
{"formula": "Pd8Pt2Sn", "space_group": "C2/m", "property": "orbital make-up of the electronic states", "method": {"name": "r²SCAN, with Löwdin's projections of the states", "program": "our DFT code", "known_error": "In our tests on 61 crystals, our DFT code and VASP agreed within 0.05 eV on a centre and 1 point on a share nine times in ten, but another choice of orbitals often changes a share by 10 to 60% of itself, and typically moves a centre by 0.1 eV, or by 0.3 for an early metal's d and 0.7 for a metal's p."}, "notes": ["Our DFT code projects the states on free atoms' orbitals, made orthogonal by Löwdin's method, and our own script averages over energy, so counts and shares are approximate.", "A shell's centre is the mean energy of the middle 80% of its filled states, over all its element's atoms, and its marks are the means around their 10% and 90% points. Its count includes its share of the bonds, so a formally empty shell has one too.", "Energies are from the Fermi level, and states are counted down to −12 eV, or −17 for Sn 5s and Sn 5p. A shell may have gaps between its marks, so its centre is a mean and needn't be a level. Weight in a distant band can pull a mark far out, and the centre too.", "Densities of states are of both spins, and are converged to about 5%, except beside narrow peaks and in dips. Those at the Fermi level are averaged over about 0.1 eV, so beside a steep edge they take in its tail.", "The rest of the states lies in shells that aren't named, such as most elements' outer s, or in no orbital, as between the atoms. Most metals' empty p shells aren't projected on, so their neighbours' counts and shares take in part of that weight.", "These states are calculated without spin–orbit coupling, which would split Pt 5d and Sn 5p."], "structure": {"cell": {"a": 14.227, "b": 3.96, "c": 6.182, "beta": 104.65}, "sites": [["Pd", "4i", 0.091, 0, 0.4523], ["Pd", "4i", 0.1827, 0, 0.9077], ["Pd", "4i", 0.3637, 0, 0.8195], ["Pd", "4i", 0.4539, 0, 0.2734], ["Pt", "4i", 0.2738, 0, 0.3673], ["Sn", "2a", 0, 0, 0]], "relaxed_in": "r²SCAN", "starting_structure": "a calculated one from the Alexandria database"}, "values": {"filled_shells": {"Pd 4d": {"electrons_per_atom": 9.3, "centre_eV": -2.63, "lower_mark_eV": -4.8, "upper_mark_eV": -0.6}, "Pt 5d": {"electrons_per_atom": 9.0, "centre_eV": -2.88, "lower_mark_eV": -5.1, "upper_mark_eV": -0.4}, "Sn 5s": {"electrons_per_atom": 1.3, "centre_eV": -8.32, "lower_mark_eV": -9.5, "upper_mark_eV": -2.5}, "Sn 5p": {"electrons_per_atom": 2.4, "centre_eV": -4.27, "lower_mark_eV": -5.8, "upper_mark_eV": -1.5}}, "states_at_the_fermi_level_per_eV_per_atom": 1.12, "mean_states_per_eV_per_atom_in_ranges_from_the_fermi_level": {"−1.5 to 0 eV": 1.58, "−0.3 to 0 eV": 1.57, "0 to 0.3 eV": 0.73, "0 to 1.5 eV": 0.41}, "shares_at_the_fermi_level_percent": {"Pd 4d": 67, "Pt 5d": 26, "Sn 5p": 2, "Sn 5s": 1, "the rest": 5}, "states_at_the_fermi_level_per_eV_per_atom_of_its_element": {"Pd 4d": 1.03, "Pt 5d": 1.59, "Sn 5s": 0.084, "Sn 5p": 0.2}}, "ground_state": {"method": "r²SCAN", "program": "our DFT code", "energy_above_hull_meV_per_atom": 2, "magnetic_order": "none"}, "notes_on_the_results": {"notes": ["Within 1.5 eV of the Fermi level the density of states, per eV and atom and averaged over about 0.1 eV, is highest (1.79) at the lower end of that range. Within 1.5 eV of the Fermi level it is lowest (0.29) at +1.45 eV."]}, "run_times": {"this_property": ["Our DFT code, r²SCAN single point with density of states (11 atoms, 486 k-points, 3,179-point k-mesh for the density of states): 72 s on 16 vCPUs (AMD EPYC)."]}}